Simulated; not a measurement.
{"formula": "AlF3", "space_group": "Pm-3m", "property": "orbital make-up of the electronic states", "method": {"name": "r²SCAN, with Löwdin's projections of the states", "program": "our DFT code", "known_error": "In our tests on 61 crystals, our DFT code and VASP agreed within 0.05 eV on a centre and 1 point on a share nine times in ten, but another choice of orbitals often changes a share by 10 to 60% of itself, and typically moves a centre by 0.1 eV, or by 0.3 for an early metal's d and 0.7 for a metal's p."}, "notes": ["Our DFT code projects the states on free atoms' orbitals, made orthogonal by Löwdin's method, and our own script averages over energy, so counts and shares are approximate.", "A shell's centre is the mean energy of the middle 80% of its filled states, over all its element's atoms, and its marks are the means around their 10% and 90% points. Its count includes its share of the bonds, so a formally empty shell has one too.", "What a shell has below the lowest energy that is counted, as in the 2s bands of N, O and F, is left out, so its count can be short.", "Energies are from the valence-band top, and states are counted down to −12 eV. A shell may have gaps between its marks, so its centre is a mean and needn't be a level. Weight in a distant band can pull a mark far out, and the centre too.", "The shares of the highest filled and the lowest empty state are means over any states that are degenerate with them. Those within 0.3 eV can differ, since a flatter band nearby can outweigh that state.", "The remaining notes are on the crystal's structure and ground state.", "A real form can lie above another if it is made at high pressure or temperature. DFT can also misrank two forms, as r²SCAN puts rutile above anatase, and hcp Co above bcc.", "The gap of a halide in r²SCAN is typically 25 to 35% too narrow, by our tests."], "caution": "Some of these results are doubtful; see the notes after them.", "structure": {"cell": {"a": 3.596}, "sites": [["Al", "1a", 0, 0, 0], ["F", "3d", 0.5, 0, 0]], "relaxed_in": "r²SCAN", "starting_structure": "a calculated one from the Materials Project"}, "values": {"filled_shells": {"Al 3p": {"electrons_per_atom": 0.5, "centre_eV": -3.73, "lower_mark_eV": -5.0, "upper_mark_eV": -1.8}, "F 2p": {"electrons_per_atom": 5.7, "centre_eV": -2.11, "lower_mark_eV": -4.7, "upper_mark_eV": -0.5}}, "shares_within_0.3_eV_of_the_valence_band_top_percent": {"F 2p": 100}, "shares_within_0.3_eV_of_the_conduction_band_bottom_percent": {"Al 3p": 9, "F 2p": 1, "the rest": 90}, "shares_of_the_highest_filled_state_percent": {"F 2p": 100}, "shares_of_the_lowest_empty_state_percent": {"the rest": 100}}, "ground_state": {"method": "r²SCAN", "program": "our DFT code", "energy_above_hull_meV_per_atom": 10, "magnetic_order": "none"}, "notes_on_the_results": {"notes": ["The rest of the states lies in shells that aren't named, such as most elements' outer s, or in no orbital, as between the atoms. At the conduction-band bottom it is so large that the named shells are a poor description.", "The remaining notes are on the crystal's structure and ground state.", "The crystal's relaxation began in space group P321 with 12 atoms in the primitive cell, and ended within 0.03 Å of the higher symmetry of space group Pm-3m.", "The crystal lies 10 meV per atom above another structure of this formula, a measured one (COD 1000467) in space group R-3c."]}, "run_times": {"this_property": ["Our DFT code, r²SCAN single point with density of states (4 atoms, 7×7×7 k-mesh, 16×16×16 k-mesh for the density of states): 8 s on 4 vCPUs (Intel Xeon)."]}}